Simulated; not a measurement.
{"formula": "Pt2TeSe3", "space_group": "C2/m", "property": "electric field gradients and quadrupole couplings", "method": {"name": "r²SCAN+rVV10", "program": "dft", "known_error": "In our tests on 74 crystals, 83 quadrupole couplings of various elements lay typically 10% from the measured ones, and within 25% four times in five, though small ones can be far off."}, "notes": ["The gradients are for atoms at rest. Vzz is the tensor's principal value of largest size. A site's number counts its element's sites in the structure's order.", "Spin–orbit coupling is left out, which can move the gradients at and beside Pt and Te. In our tests it moved some heavy elements' by next to nothing, and Bi's in Bi₂Se₃ by over half.", "The remaining notes are on the crystal's structure and ground state.", "Without spin–orbit coupling, a narrow gap in r²SCAN+rVV10 of a compound of Sb, Te, Hg or Tl can be too wide as well as too narrow."], "caution": "Some of these results are doubtful; see the notes after them.", "structure": {"cell": {"a": 15.853, "b": 3.764, "c": 13, "beta": 131.43}, "sites": [["Pt", "4i", 0.2456, 0, 0.1201], ["Pt", "4i", 0.253, 0, 0.6249], ["Te", "4i", 0.1233, 0, 0.1916], ["Se", "4i", 0.1472, 0, 0.7079], ["Se", "4i", 0.362, 0, 0.5468], ["Se", "4i", 0.3615, 0, 0.0506]], "relaxed_in": "r²SCAN+rVV10", "starting_structure": "a calculated one from the Alexandria database"}, "values": {"sites": {"Pt1": {"Vzz_1e21_V_per_m2": null}, "Pt2": {"Vzz_1e21_V_per_m2": null}, "Te": {"Vzz_1e21_V_per_m2": -11.0, "asymmetry": 0.06}, "Se1": {"Vzz_1e21_V_per_m2": -9.59, "asymmetry": 0.19, "Vzz_axis": "at 60° to its shortest bond (to Pt)"}, "Se2": {"Vzz_1e21_V_per_m2": -7.75, "asymmetry": 0.83, "Vzz_axis": "at 66° to its shortest bond (to Pt)"}, "Se3": {"Vzz_1e21_V_per_m2": -9.12, "asymmetry": 0.48, "Vzz_axis": "at 66° to its shortest bond (to Pt)"}}}, "ground_state": {"method": "r²SCAN+rVV10", "program": "dft", "energy_above_hull_meV_per_atom": 34, "magnetic_order": "none"}, "notes_on_the_results": {"notes": ["In 10²¹ V/m², Vzz comes out as +8.02 (asymmetry 0.40) at Pt1 and +9.26 (asymmetry 0.37) at Pt2. That isn't given as a value, since it's what is left of large parts that cancel, on which our codes have disagreed.", "By Löwdin's projections, Se1's p orbital along the axis of Vzz holds 1.51 electrons, and the two across it 1.40 each on average; Se2's p orbital along the axis of Vzz holds 1.53 electrons, and the two across it 1.42 each on average; Se3's p orbital along the axis of Vzz holds 1.52 electrons, and the two across it 1.42 each on average. These counts move charge from anions to cations, so they compare only between sites with like neighbours, and to about 0.03 electron. In our tests an imbalance of under 0.2 electron followed the gradient poorly.", "Where the asymmetry is near 1, Vzz's sign and axis say little."]}, "run_times": {"this_property": ["r²SCAN+rVV10 single point with electric field gradients (12 atoms, 120 k-points): 11 s on 16 vCPUs (AMD EPYC).", "r²SCAN+rVV10 single point (12 atoms, 120 k-points): 14 s on 16 vCPUs (AMD EPYC).", "Together these used 6.7 vCPU-minutes."]}}